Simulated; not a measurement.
{"reaction": "AsH2(tBu) + H2O → AsH(tBu)(OH) + H2", "what": "Exchange of H in (tert-butyl)arsine with H2O, in the gas", "ligands": {"tBu": "tert-butyl", "OH": "hydroxo"}, "about": "Each species is calculated as one uncharged molecule in vacuum, in its lowest form found, whatever its form in a real solid, liquid or vapour. Molecules are chosen to fill series, and some have never been made.", "series": ["Exchange of H in AsH2(tBu) with a co-reactant, in the gas"], "method": {"program": "The DFT code, in Gaussian basis sets, with all electrons and scalar relativity (X2C).", "structures": "Shapes, conformers and spins were searched with the learned potential OrbMol-v2. The lowest few of each spin were then relaxed in PBE0-D3(BJ), which also gave the harmonic vibrations. That used x2c-TZVPPall on C and H, and the energies' basis on other atoms.", "energies": "Single points on those structures, each with a search for lower electronic states, in x2c-TZVPPall (quadruple zeta from K on) with added diffuse functions, and with no counterpoise correction. Open shells are unrestricted, and so is a singlet where that lowers it. Each species has the spin that is lowest in ωB97M-V, which is the main method. ωB97M(2) is a double hybrid.", "CCSD(T)": "On restricted Hartree–Fock orbitals, in x2c-TZVPPall, plus MP2's change on going to x2c-QZVPPall with added diffuse functions. Hf to Hg instead have cc-pwCVTZ-PP and cc-pwCVQZ-PP, with core potentials. The valence is correlated, with any shells just under it, and the rest is frozen. It isn't extrapolated to a complete basis.", "thermal_terms": "An ideal gas at 1 bar, of rigid rotors with PBE0-D3(BJ)'s unscaled harmonic vibrations. The entropy of modes under about 100 cm⁻¹ is damped by Grimme's formula. Only one conformer counts, so entropies and free energies of floppy molecules are rough. All the methods share these terms, and the spin–orbit shift.", "charges_and_bond_orders": "Intrinsic charges and spin populations come from the DFT code's own form of intrinsic atomic orbitals, and bond orders are Wiberg–Mayer indices in similar orbitals.", "spin_orbit_coupling": "Only degenerate radicals' first-order lowering is counted, from their PBE0 orbitals, or for a free atom from the DFT code's built-in PBE atom."}, "check_against_measurements": "This reaction counts as unchecked, as the check had too few cases like it. On 30 measured exchange enthalpies (nearly all the mean, per ligand, of replacing all of a centre's halides, methyls or hydrides with HF or water), ωB97M-V is off by a mean of 5 kJ/mol (11%), and passes the marks that were set beforehand.", "check_of_the_search": "Of 139 random reactions that were searched again, with 2.5 times the effort and other random starts, 0 of 263 species and 2 of 32 saddles came out over 4 kJ/mol lower. The largest fall in a barrier was 41 kJ/mol (13%). The reaction enthalpies moved by a mean of 0.1 kJ/mol (0.04%). That leaves out 1 whose repeat hadn't ended.", "products_less_reactants": {"enthalpy_at_298_K_kJ_per_mol": {"ωB97M-V": 25.2, "PBE0-D3(BJ)": 31.2, "r²SCAN-D4": 21.3, "ωB97M(2)": 24.4, "CCSD(T)": 28.9}, "agreement": "The 5 values agree on its sign. They span 10 kJ/mol, or 39% of ωB97M-V's.", "its_parts_kJ_per_mol": {"ωB97M-V electronic energy": 36.3, "spin–orbit shift": 0.0, "PBE0-D3(BJ) zero-point energy": -13.5, "heating to 298 K": 2.4}, "PBE0-D3(BJ)_entropy_at_298_K_J_per_mol_K": -26, "ωB97M-V_Gibbs_energy_at_1_bar_kJ_per_mol": {"298 K": 33, "500 K": 38, "700 K": 42}, "D3(BJ)_dispersion's_part_of_PBE0's_value_kJ_per_mol": -2.7}, "barrier": {"path": "One step, in the reactant's spin, in which one molecule of the co-reactant binds to the centre, and passes a hydrogen to the leaving ligand's donor atom. No other mechanism was searched, and one may be faster. Any complex of the two reactants isn't calculated here. Where a Lewis acid meets a base such as NH3 or H2O, the barrier from their complex can be higher by 100 kJ/mol or more.", "search": "It's the lowest found in 24 tries with the learned potential OrbMol-v2, refined in PBE0-D3(BJ). Only the potential's own saddle, which lies close by, was followed downhill to both sides.", "check_against_measurements": "This kind of step is unchecked, as the check had no such case. A check on 9 measured activation energies (of β-hydride elimination from alkyls of B, Al and Ga, and of the decay of SiH4, Si2H6 and GeH4) missed its marks, as only 5 gave a saddle in PBE0. With ωB97M-V added for such saddles, 9 of the same cases give one, and ωB97M-V is off by a mean of 10 kJ/mol (6.3%), and most on Si2H6, whose saddle lies under its products. Its changes between like molecules are 83% off, and too few are clear for a verdict.", "from_the_separate_reactants_to_the_saddle_without_tunnelling": {"enthalpy_at_298_K_kJ_per_mol": {"ωB97M-V": 225.9, "PBE0-D3(BJ)": 214.6, "r²SCAN-D4": 207.7, "ωB97M(2)": 232.9, "CCSD(T)": 239.8}, "agreement": "The 5 values agree on its sign. They span 32 kJ/mol, or 14% of ωB97M-V's.", "its_parts_kJ_per_mol": {"ωB97M-V electronic energy": 237.5, "spin–orbit shift": 0.0, "PBE0-D3(BJ) zero-point energy": -6.0, "heating to 298 K": -5.6}, "PBE0-D3(BJ)_entropy_at_298_K_J_per_mol_K": -152, "ωB97M-V_Gibbs_energy_at_1_bar_kJ_per_mol": {"298 K": 271, "500 K": 303, "700 K": 334}, "D3(BJ)_dispersion's_part_of_PBE0's_value_kJ_per_mol": -8.8}, "saddle_in_PBE0-D3(BJ)": {"imaginary_wavenumber_cm⁻¹": 1256, "breaking": [{"bond": "O–H", "length_Å": 1.127, "order": 0.48}, {"bond": "As–H", "length_Å": 1.997, "order": 0.36}], "forming": [{"bond": "H–H", "length_Å": 1.122, "order": 0.34}, {"bond": "As–O", "length_Å": 2.063, "order": 0.47}], "moving_hydrogen's_intrinsic_charge_e": 0.29, "centre's_intrinsic_charge_e": 0.53, "atoms_Å": "As 0.000 0.000 0.000; H 0.366 1.502 -1.264; H -0.060 -0.215 1.545; C -2.336 0.840 -1.446; C -1.874 0.695 -0.005; C -2.690 -0.380 0.704; C -1.978 2.018 0.730; H -1.735 1.576 -1.981; H -3.380 1.166 -1.469; H -2.274 -0.108 -1.986; H -2.403 -0.482 1.752; H -3.753 -0.119 0.670; H -2.584 -1.357 0.224; H -1.394 2.795 0.231; H -3.021 2.352 0.752; H -1.640 1.932 1.767; O 1.257 1.495 0.664; H 0.941 1.838 -0.361; H 0.832 2.017 1.354"}}, "rates": {"method": "Transition-state theory for this one path, with no tunnelling or recrossing, for a free precursor molecule in 100 Pa of the co-reactant. It's capped where the step or its reverse would outrun the collisions of hard spheres 5 Å across. Where the two bind by over about 90 kJ/mol, most of the precursor can be held as their complex, and reacts more slowly than this. It's the forward rate alone, in the high-pressure limit, so a small molecule at a reactor's pressure can be far slower, and a surface far faster. The rates aren't checked against measurements, and an error of 10 kJ/mol changes one 8-fold at 300 °C. The methods share their entropies, whose error can be tenfold too, and isn't in the spread.", "200 °C": {"log10_of_the_rate_per_s": {"ωB97M-V": -23.0, "PBE0-D3(BJ)": -21.7, "r²SCAN-D4": -21.0, "ωB97M(2)": -23.7, "CCSD(T)": -24.5}, "spread_across_methods_in_powers_of_ten": 3.5, "in_ωB97M-V": {"set_by": "the saddle", "ΔH_kJ_per_mol": 226, "log10_of_the_prefactor_of_exp(−ΔH/RT)_per_s": 2.0}}, "300 °C": {"log10_of_the_rate_per_s": {"ωB97M-V": -18.6, "PBE0-D3(BJ)": -17.5, "r²SCAN-D4": -16.9, "ωB97M(2)": -19.2, "CCSD(T)": -19.8}, "spread_across_methods_in_powers_of_ten": 2.9, "in_ωB97M-V": {"set_by": "the saddle", "ΔH_kJ_per_mol": 226, "log10_of_the_prefactor_of_exp(−ΔH/RT)_per_s": 2.1}}, "400 °C": {"log10_of_the_rate_per_s": {"ωB97M-V": -15.5, "PBE0-D3(BJ)": -14.6, "r²SCAN-D4": -14.0, "ωB97M(2)": -16.0, "CCSD(T)": -16.5}, "spread_across_methods_in_powers_of_ten": 2.5, "in_ωB97M-V": {"set_by": "the saddle", "ΔH_kJ_per_mol": 227, "log10_of_the_prefactor_of_exp(−ΔH/RT)_per_s": 2.2}}}, "species": [{"species": "AsH2(tBu)", "name": "(tert-butyl)arsine", "formula": "C4H11As", "spin": "singlet", "starts_relaxed": {"by the learned potential": 24, "by DFT, until clearly higher": 1}, "in_PBE0-D3(BJ)": {"bonds_to_the_centre": [{"ligand": "H", "count": 2, "distances_Å": {"As–H": 1.522}, "bond_order": 0.98, "relaxed_force_constant_N_per_m": 277, "ligand's_intrinsic_charge_e": -0.03}, {"ligand": "tBu", "count": 1, "distances_Å": {"As–C": 1.999}, "bond_order": 0.93, "relaxed_force_constant_N_per_m": 210, "ligand's_intrinsic_charge_e": -0.1}], "angles_degrees": {"C–As–H": [96], "H–As–H": [92]}, "centre's_charge_e": {"intrinsic": 0.17, "Bader": 0.78}, "dipole_moment_D": 1.11, "highest_filled_level_eV": -7.02, "orbital_gap_eV": 6.68, "zero_point_energy_kJ_per_mol": 359.8, "entropy_at_298_K_J_per_mol_K": 355, "strongest_harmonic_infrared_bands_[cm⁻¹,km/mol]": [[2172, 100], [2185, 114], [3022, 61], [3030, 48], [3098, 67]], "atoms_Å": "As 0.000 0.000 0.000; H 0.376 1.442 -0.311; H -0.276 0.331 1.460; C -1.885 0.188 -2.120; C -1.900 0.164 -0.598; C -2.628 -1.076 -0.098; C -2.561 1.420 -0.056; H -1.357 1.064 -2.503; H -2.910 0.225 -2.503; H -1.408 -0.703 -2.534; H -2.644 -1.121 0.993; H -3.667 -1.064 -0.444; H -2.166 -1.994 -0.469; H -2.046 2.321 -0.394; H -3.599 1.477 -0.402; H -2.571 1.428 1.036"}}, {"species": "H2O", "name": "water", "formula": "H2O", "smiles": "O", "spin": "singlet"}, {"species": "AsH(tBu)(OH)", "name": "(tert-butyl)(hydroxy)arsine", "formula": "C4H11AsO", "spin": "singlet", "starts_relaxed": {"by the learned potential": 32, "by DFT, until clearly higher": 2}, "in_PBE0-D3(BJ)": {"bonds_to_the_centre": [{"ligand": "H", "count": 1, "distances_Å": {"As–H": 1.528}, "bond_order": 0.95, "relaxed_force_constant_N_per_m": 262, "ligand's_intrinsic_charge_e": -0.06}, {"ligand": "tBu", "count": 1, "distances_Å": {"As–C": 1.986}, "bond_order": 0.9, "relaxed_force_constant_N_per_m": 214, "ligand's_intrinsic_charge_e": -0.12}, {"ligand": "OH", "count": 1, "distances_Å": {"As–O": 1.809}, "bond_order": 0.83, "relaxed_force_constant_N_per_m": 334, "ligand's_intrinsic_charge_e": -0.41}], "angles_degrees": {"C–As–H": [94], "C–As–O": [98], "H–As–O": [95]}, "centre's_charge_e": {"intrinsic": 0.59, "Bader": 1.11}, "dipole_moment_D": 1.02, "highest_filled_level_eV": -6.91, "orbital_gap_eV": 6.4, "zero_point_energy_kJ_per_mol": 376.7, "entropy_at_298_K_J_per_mol_K": 387, "strongest_harmonic_infrared_bands_[cm⁻¹,km/mol]": [[649, 84], [1047, 67], [2140, 139], [3027, 101], [3909, 95]], "atoms_Å": "As 0.000 0.000 0.000; H -0.454 0.833 -1.198; C 1.877 -2.121 -0.161; C 1.381 -0.980 -1.038; C 0.802 -1.516 -2.335; C 2.495 0.021 -1.305; H 2.661 -2.680 -0.682; H 1.069 -2.819 0.070; H 2.296 -1.757 0.780; H 1.557 -2.109 -2.864; H -0.060 -2.158 -2.148; H 0.487 -0.706 -2.996; H 2.148 0.857 -1.918; H 2.912 0.425 -0.379; H 3.312 -0.466 -1.847; O -1.322 -1.227 -0.135; H -1.707 -1.345 0.735"}}, {"species": "H2", "name": "hydrogen", "formula": "H2", "smiles": "[H][H]", "spin": "singlet"}], "run_times": ["search over shapes, conformers and spins, with the learned potential OrbMol-v2, 4 runs (2 to 17 atoms): 10 to 76 s each on 4 vCPUs (AMD EPYC).", "PBE0-D3(BJ) relaxations and vibrations, in the DFT code, 2 runs (16 to 17 atoms): 43 to 122 s each on 8 vCPUs (AMD EPYC).", "single points in four functionals, with PBE0's charges and bond orders, in the DFT code, 3 runs (16 to 19 atoms): 44 to 108 s each on 8 vCPUs (AMD EPYC).", "PBE0-D3(BJ) relaxations and vibrations, in the DFT code, 2 runs (2 to 3 atoms): 3 to 7 s each on 4 vCPUs (AMD EPYC).", "single points in four functionals, with PBE0's charges and bond orders, in the DFT code, 2 runs (2 to 3 atoms): 10 to 13 s each on 4 vCPUs (AMD EPYC).", "CCSD(T) in a triple-zeta basis, and MP2 in a quadruple-zeta one, in the DFT code, 3 runs (16 to 19 atoms): 55 to 267 s each on 16 vCPUs (AMD EPYC).", "CCSD(T) in a triple-zeta basis, and MP2 in a quadruple-zeta one, in the DFT code, 2 runs (2 to 3 atoms): 3 s each on 4 vCPUs (AMD EPYC).", "search for the saddle point, with the learned potential OrbMol-v2 (19 atoms): 274 s on 4 vCPUs (AMD EPYC).", "PBE0-D3(BJ) saddle search and vibrations, in the DFT code (19 atoms): 100 s on 8 vCPUs (AMD EPYC)."]}